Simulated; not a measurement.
{"formula": "Pu5Si3", "space_group": "I4/mcm", "property": "Bader charges", "method": {"name": "r²SCAN, with Bader's analysis of the density", "program": "our DFT code", "known_error": "In our tests on over 100 crystals, our DFT code's and VASP's mean charges of an element differed by 0.01 e in the median, and by about 0.3 e at most, in perchlorates, where our DFT code's match a calculation with all the electrons."}, "notes": ["Sites are numbered by element in the order of the structure's list, and are given only where an element's atoms differ by 0.05 e or more.", "A Bader charge is not an oxidation state: in a salt it's usually smaller, and in an alloy it also counts how the atoms share the space.", "Our own script averages the atoms' charges, and gives any maximum of the density on a bond between two like atoms of a non-metal or metalloid to those atoms.", "Electrons between the atoms, as in an electride, count as an atom's unless the density has a maximum there.", "The values leave out spin–orbit coupling.", "The remaining notes are on the crystal's structure and ground state.", "A partly filled 5f shell has several states in r²SCAN, and a calculation can end in one that is up to 0.1 eV per atom above the lowest, with another gap and another ranking of the magnetic orders. In our tests, r²SCAN's volumes for metals with moments on plutonium ran from 6% too small to 10% too large.", "The ground state's moments on plutonium are the spins alone, without the orbital moments that spin–orbit coupling brings. The real moments on plutonium, and their order, may be quite different, and in many such metals they vanish.", "DFT can miss strong correlation in the 5f bands of plutonium, so the real states at the Fermi level may be quite different.", "r²SCAN can give a metal moments that are too large, or that the real one lacks, and can choose the wrong order."], "caution": "The crystal's structure or ground state is in some doubt; see the notes after the results.", "values": {"mean_charges_e": {"Pu": 0.87, "Si": -1.45}, "charges_of_unlike_sites_e": {"Pu1": 0.55, "Pu2": 0.95, "Si1": -1.27, "Si2": -1.54}, "mean_basin_volumes_Å3": {"Pu": 22.8, "Si": 24.3}}, "structure": {"cell": {"a": 11.579, "c": 5.569}, "sites": [["Pu", "4b", 0, 0.5, 0.25], ["Pu", "16k", 0.0851, 0.2147, 0], ["Si", "4a", 0, 0, 0.25], ["Si", "8h", 0.1587, 0.6587, 0]], "relaxed_in": "r²SCAN", "starting_structure": "a measured one from the Crystallography Open Database"}, "ground_state": {"method": "r²SCAN", "program": "our DFT code", "energy_above_hull_meV_per_atom": 0, "magnetic_order": "ferromagnetic"}, "notes_on_the_results": {"notes": ["The remaining notes are on the crystal's structure and ground state.", "Its volume ends 5% larger than in the measured structure from which it began, which is beyond the usual error.", "Learned potentials relaxed some other structures of this formula and put them higher, and DFT didn't calculate them, so one may still be lower.", "Spin–orbit coupling takes the ground state's density of states at the Fermi level from 1.06 to 1.65 per eV per atom. So large a change may come from a sharp peak, and is then unreliable."]}, "run_times": {"this_property": ["Our DFT code, r²SCAN single point with Bader charges (16 atoms, 320 k-points, spin-polarised): 3.0 min on 16 vCPUs (AMD EPYC)."]}}